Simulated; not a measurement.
{"formula": "BaAu6Bi2", "space_group": "Immm", "property": "relaxed structure and formation energy", "method": {"name": "r²SCAN+rVV10", "program": "dft"}, "notes": ["A learned potential took the relaxation's first steps, and DFT finished it. No distortion of lower symmetry was looked for, except any that an order of spins or orbitals brings, so the crystal may be unstable against one.", "The values with spin–orbit coupling rest on a further run, with no atom moved. All the others leave it out. In our tests on four compounds of Pb, formation energies lay 0.12 eV per atom below measured enthalpies on average without the coupling, and 0.03 below with it.", "The hull is built from a list of measured and predicted phases of these elements, in the same method. Most of those were relaxed by a learned potential and then loosely by DFT, which in a few left the potential's cell as it was.", "In our tests the cohesive energies of 22 transition metals missed by 0.4 eV per atom on average, and a compound carries its elements' errors in proportion.", "Without spin–orbit coupling, which lowers free atoms of Tl, Pb, Bi and Po, the cohesive energy is too high.", "The states at the Fermi level are averaged over about 0.1 eV.", "A label such as Au1 counts that element's sites, in the structure's order.", "The formation energy is relative to bcc Ba, fcc Au and rhombohedral Bi.", "Our list of phases has no other structure of this formula, so none was compared."], "values": {"formation_energy_eV_per_atom": -0.196, "energy_above_hull_meV_per_atom": 121, "cohesive_energy_eV_per_atom": 3.55, "band_gap_eV": 0.0, "states_at_fermi_level_per_eV_per_atom": 0.37, "unenhanced_sommerfeld_coefficient_mJ_per_K2_per_mol_of_atoms": 0.88, "density_g_per_cm3": 13.05, "volume_Å3_per_atom": 24.55, "magnetic_order": "none", "formation_energy_with_spin_orbit_eV_per_atom": -0.158, "band_gap_with_spin_orbit_eV": 0.0, "states_at_fermi_level_with_spin_orbit_per_eV_per_atom": 0.39, "dimensions_of_bonding": 3, "is_polar": false, "nearest_neighbours_Å": {"Au–Au": 2.69, "Au–Bi": 2.84, "Ba–Au": 3.17}, "neighbours": {"Ba": "12 Au (4 at 3.17 and 8 at 3.64 Å)", "Au1": "3 Au (2 at 2.69 and 1 at 2.75 Å), 2 Ba at 3.17 Å and 4 Bi at 3.22 Å", "Au2": "4 Au (1 at 2.69 and 3 at 2.93 Å), 3 Bi (1 at 2.84 and 2 at 3.16 Å) and 2 Ba at 3.64 Å", "Bi": "10 Au (2 at 2.84, 4 at 3.16 and 4 at 3.22 Å)"}, "shortest_distances_of_other_pairs_Å": {"Bi–Bi": 3.91}, "lowest_mixture_of_other_formulas": [{"formula": "BaAu2Bi2", "space_group": "P2_1/m", "share_of_atoms": 0.556, "formation_energy_eV_per_atom": -0.57, "structure_is_by_analogy": true}, {"formula": "Au", "share_of_atoms": 0.444}], "energy_above_that_mixture_meV_per_atom": 121}, "structure": {"cell": {"a": 4.306, "b": 7.399, "c": 13.87}, "sites": [["Ba", "2a", 0, 0, 0], ["Au", "4h", 0, 0.1859, 0.5], ["Au", "8l", 0, 0.302, 0.3163], ["Bi", "4j", 0.5, 0, 0.3592]], "relaxed_in": "r²SCAN+rVV10", "before_relaxation": {"source": "a calculated one from the Alexandria database", "space_group": "Immm", "cell": {"a": 4.415, "b": 7.602, "c": 13.915}, "sites": [["Ba", "2a", 0, 0, 0], ["Au", "4h", 0, 0.1839, 0.5], ["Au", "8l", 0, 0.3034, 0.3149], ["Bi", "4j", 0.5, 0, 0.3625]]}}, "notes_on_the_results": {"notes": ["No lower state came from starting with parallel or opposed spins."], "on_the_method": {"known_error": "On compounds with a large volume per atom in our tests, it missed measured formation enthalpies by 0.06 eV per atom and volumes by 1.7% on average. Its competing phases and elements may have used any of our builds. Put on one zero, their energies agreed within 0.13 meV per atom in nine of ten, but about one magnetic run in fifty ended in another state."}}, "run_times": {"relaxation_and_ground_state": ["The learned potential PET-MAD, first guess at the structure, which DFT may not use (9 atoms): 10 s on 4 vCPUs (AMD EPYC).", "r²SCAN+rVV10 single point, 8 runs (9 atoms): from 8 s (48 k-points, spin-polarised) to 27 s (144 k-points, spin-polarised, light settings) on 4 vCPUs, summing to 2.2 min.", "r²SCAN+rVV10 single point, 5 runs: from 8 s (9 atoms, 432 k-points) to 40 s (18 atoms, 120 k-points, spin-polarised, light settings) on 16 vCPUs, summing to 1.8 min.", "r²SCAN+rVV10 relaxation (9 atoms, 192 k-points, 6 steps): 22 s on 16 vCPUs (Intel Xeon).", "r²SCAN+rVV10 single point with band energies (9 atoms, 243 k-points, bands at 171 k-points): 10 s on 16 vCPUs (Intel Xeon).", "r²SCAN+rVV10 single point with density of states (9 atoms, 135 k-points, 1,080-point k-mesh for the density of states): 17 s on 16 vCPUs (Intel Xeon).", "r²SCAN+rVV10+SOC single point with density of states (9 atoms, 135 k-points, 1,080-point k-mesh for the density of states): 38 s on 16 vCPUs (Intel Xeon).", "Together these used 61 vCPU-minutes."]}}